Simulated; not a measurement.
{"formula": "BaDy2CuO5", "space_group": "Pnma", "property": "relaxed structure and ground state", "method": {"name": "revPBE+D3", "program": "our DFT code", "in_general": "The crystal is relaxed with density functional theory in our DFT code, a plane-wave PAW code, using revPBE+D3, with spin. That is revPBE, a GGA functional, with the D3(BJ) correction for dispersion forces. DFT starts from a learned potential's guess (PET-MAD or PET-OMat) where that lies near the starting structure, and from the starting structure too where the guess goes far. A few collinear magnetic orders are tried wherever a moment survives, and the relaxation keeps the starting symmetry unless such an order lowers it. All this is at 0 K, for perfectly ordered crystals, without zero-point energy, spin–orbit coupling or a Hubbard U.", "caveats": ["Holding 4f in the core can leave false steps in formation energy against La and Lu, which keep it in the valence. We haven't measured them in revPBE+D3. A frozen 4f shell overstates the lanthanides' contraction. In our r²SCAN tests against measured cells, insulators' volumes were typically 2% too large with Pr or Nd and 1 to 2% too small with Dy to Tm, against 0.5% too large with Y, La or Lu.", "Our PAW files hold the 4f electrons of Dy in the core, as those of a trivalent ion, so its 4f moments and levels are left out unless a method treats that shell by name."]}, "notes": ["Dy is calculated as trivalent, with its 4f electrons held in the core, so their moment and levels are left out. Its PAW file is pslibrary's, regenerated by Quantum ESPRESSO 7.5's atomic code with an added f projector that was set by agreement with VASP.", "Holding 4f in the core can leave false steps in formation energy against La and Lu, which keep it in the valence. We haven't measured them in revPBE+D3. A frozen 4f shell overstates the lanthanides' contraction. In our r²SCAN tests against measured cells, insulators' volumes were typically 2% too large with Pr or Nd and 1 to 2% too small with Dy to Tm, against 0.5% too large with Y, La or Lu."], "structure": {"cell": {"a": 12.156, "b": 5.663, "c": 7.144}, "sites": [["Ba", "4c", 0.0945, 0.25, 0.0701], ["Dy", "4c", 0.2121, 0.25, 0.615], ["Dy", "4c", 0.4258, 0.25, 0.8971], ["Cu", "4c", 0.3388, 0.25, 0.283], ["O", "4c", 0.4009, 0.25, 0.581], ["O", "8d", 0.0667, 0.5062, 0.6649], ["O", "8d", 0.2268, 0.0036, 0.3559]], "relaxed_in": "revPBE+D3", "starting_structure": "a measured one from the Crystallography Open Database", "before_relaxation": {"space_group": "Pnma", "cell": {"a": 12.248, "b": 5.66, "c": 7.173}, "sites": [["Ba", "4c", 0.0955, 0.25, 0.0704], ["Dy", "4c", 0.2111, 0.25, 0.6158], ["Dy", "4c", 0.4259, 0.25, 0.8961], ["Cu", "4c", 0.3406, 0.25, 0.285], ["O", "4c", 0.4005, 0.25, 0.5683], ["O", "8d", 0.0643, 0.5044, 0.6628], ["O", "8d", 0.2338, 0.0038, 0.3352]]}}, "values": {"volume_Å3_per_atom": 13.66, "density_g_per_cm3": 8.18, "formation_energy_eV_per_atom": -2.698, "band_gap_eV": 0.88, "least_direct_gap_eV": 0.88, "magnetic_order_without_4f_moments": "antiferromagnetic", "net_spin_moment_without_4f_moments_μB_per_formula_unit": 0.0, "largest_atomic_spin_moment_without_4f_moments_μB": 0.55}, "measured": ["Measured at an unlisted temperature: a = 12.248 Å, b = 5.660 Å and c = 7.173 Å (Kan et al., Journal of the European Ceramic Society 21, 2593, 2001; COD 1526528). The relaxed volume is 1.1% smaller. In the measured cell, the relaxed fractional coordinates put every atom within 0.18 Å of its measured place."], "notes_on_the_results": {"notes": ["Relaxed BaDy₂CuO₅: space group Pnma, 36 atoms in the primitive cell, 13.66 Å³ per atom, 8.18 g/cm³", "Neighbours: Ba has 11 O at 2.59 to 3.26 Å. Dy1 has 7 O (3 at 2.31, 2 at 2.32 and 2 at 2.36 Å). Dy2 has 7 O (1 at 2.28, 2 at 2.29 and 4 at 2.36 Å) and 1 Cu at 2.95 Å. Cu has 5 O (2 at 1.98, 2 at 2.02 and 1 at 2.26 Å) and 2 Dy at 2.83 and 2.95 Å [CuO₅ square pyramid]. O1 has 1 Cu at 2.26 Å, 2 Dy at 2.28 and 2.31 Å and 3 Ba (1 at 2.59 and 2 at 2.83 Å). O2 and O3 have 1 Cu at 1.98 to 2.02 Å, 3 Dy at 2.29 to 2.36 Å and 2 Ba at 2.95 to 3.26 Å. The shortest Ba–Cu distance is 3.28 Å, Dy–Dy 3.29 Å, Ba–Dy 3.55 Å and Ba–Ba 3.78 Å.", "DFT ends in this structure both from the starting structure and from a learned potential's guess.", "Formation energy: −2.698 eV per atom, from bcc Ba (space group Im-3m), hcp Dy (space group P6_3/mmc), fcc Cu (space group Fm-3m) and O₂ molecules.", "Magnetism: antiferromagnetic, with no net moment. Spins are opposed in half of the Cu–Cu pairs at 5.04 Å and in all at 5.66 Å. The spins form alternating (011) layers, 4.4 Å apart. The moments within atomic spheres, whose radii are about 0.4 of each atom's shortest bond and so grow with it, are Cu ±0.55, O2 ±0.09, O3 ±0.09 μB. Dy's 4f moment is left out, since its 4f electrons are held in the core.", "This is the lowest state found from 14 collinear starts. On the structure relaxed from parallel spins, rougher runs with fewer k-points give the states these energies in meV per Cu, by the share of Cu–Cu pairs that are opposed: this order (half at 5.04 Å, half at 5.74 Å, none at 6.10 Å and all at 7.14 Å), −18.9; half at 5.04 Å, half at 5.74 Å, none at 6.10 Å and none at 7.14 Å, −18.9; none at 5.04 Å, all at 5.74 Å, all at 6.10 Å and none at 7.14 Å, −16.4; all at 5.04 Å, none at 5.74 Å, all at 6.10 Å and none at 7.14 Å, −13.9; parallel, 0. With the full k-points, and relaxed only where that promised a gain, this state lies 19.5 meV per Cu below parallel spins. Relaxing this order promised next to no gain, so its structure is the one to which the parallel start relaxed. The list leaves out further states, from −12.6 up.", "Band gap (revPBE+D3): 0.88 eV, direct. That is in the zone of the magnetic cell, which is twice as large as the crystal's primitive cell and folds its bands."]}, "run_times": {"this_calculation": ["The learned potential PET-OMat, first guess at the structure, which DFT may not use (36 atoms): 8 s on 4 vCPUs (Intel Xeon).", "Our DFT code, revPBE+D3 single point, 10 runs (36 atoms): from 13 s (24 k-points, light settings) to 63 s (24 k-points, spin-polarised, light settings) on 4 vCPUs (AMD EPYC), summing to 7.2 min.", "Our DFT code, revPBE+D3 single point, 15 runs (spin-polarised): from 12 s (36 atoms, 24 k-points, light settings) to 2.0 min (72 atoms, 48 k-points) on 16 vCPUs, summing to 12 min.", "Our DFT code, revPBE+D3 relaxation, 2 runs (36 atoms, spin-polarised): 2.7 min (24 k-points, 7 steps) and 3.5 min (40 k-points, 8 steps) on 16 vCPUs (Intel Xeon).", "Our DFT code, revPBE+D3 single point with band energies, 3 runs (72 atoms, 48 k-points, spin-polarised): from 2.5 min (bands at 10 k-points) to 11 min (bands at 47 k-points) on 16 vCPUs, summing to 18 min.", "s-dftd3, D3 dispersion energies at several volumes (36 atoms): 1 s on 4 vCPUs (AMD EPYC).", "Together these used 10 vCPU-hours."]}}